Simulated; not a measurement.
{"formula": "BAsO4", "space_group": "I-4", "property": "point defect", "of": {"defect": "Be on B's site"}, "method": {"name": "DD-RSH-CAM supercell at one k-point, with the atoms held where r²SCAN left them after a search in PBEsol, and corrected for its size", "program": "VASP 6.6.1, with our DFT code for the band gap and the permittivities, and pydefect 0.10.1 for the correction", "known_error": "Four deep acceptors' levels were 0.4 to 1.2 eV deeper than measured."}, "notes": ["Charges from +3 to −1 were calculated, in a supercell of 78 atoms whose images lie 10.0 Å apart. There, at one mean-value k-point, away from Γ, VASP relaxed 18 defect structures with PBEsol, and then, with r²SCAN, the best at each charge that the defect held. A relaxation stops, often at its first step in the second functional, once it is predicted to gain under 4 meV more in the first or 8 meV in the second, and that gain is counted. One that runs out of steps may have up to 50 meV left. The size correction (after Kumagai and Oba) uses a static permittivity of 5.1 to 6.0 by axis.", "Each charge's spin was chosen at a k-point that splits degenerate levels, and in PBEsol unless another came close there, so a higher one may be the true one. Only the nearest neighbours are listed, so longer bonds may be left out.", "In our tests on nine oxides of Zn, Cd or main-group metals, DD-RSH-CAM's gap was always wider than the measured one, by 0.7 eV on average. So this gap may be too wide, and levels may lie nearer one edge or both than is given.", "The remaining notes are on the crystal's structure and ground state.", "The gap in r²SCAN is typically 20 to 30% too narrow, by our tests."], "caution": "Some of these results are doubtful; see the notes after them.", "structure": {"cell": {"a": 4.486, "c": 6.813}, "sites": [["B", "2a", 0, 0, 0], ["As", "2c", 0, 0.5, 0.25], ["O", "8g", 0.1579, 0.2246, 0.1175]], "relaxed_in": "r²SCAN", "starting_structure": "a measured one from the Crystallography Open Database"}, "values": {"host_band_gap_eV": 9.54, "stable_charges": null, "transition_levels": [{"charges": "+1/0", "above_valence_band_eV": null, "below_conduction_band_eV": null}, {"charges": "0/-1", "above_valence_band_eV": 2.96, "below_conduction_band_eV": 6.58}]}, "ground_state": {"method": "r²SCAN", "program": "our DFT code", "energy_above_hull_meV_per_atom": 0, "magnetic_order": "none"}, "notes_on_the_results": {"notes": ["VASP then ran DD-RSH-CAM on five of the defect's structures and on the perfect cell, with the atoms held. Those are the states that were stable in r²SCAN or might become so, and the hybrid hasn't tested any other charge. The valence-band top is the perfect cell's highest level, moved by r²SCAN's step from its k-point to the true top, and the gap of 9.5 eV is DD-RSH-CAM's by our DFT code. DD-RSH-CAM's share of exact exchange falls from 100% at short range to 35% at long range, which is the inverse of the crystal's electronic permittivity, and is half way between at 0.3 Å.", "The study in r²SCAN has these doubts. At a charge of +1, but for the move of the valence-band top to HSE06's, holes are bound hardly more deeply than in the perfect crystal, if at all, and may lie on the host. So that charge isn't counted. Whether a charge more positive than 0 is stable isn't known, since that turns on an energy that this method can't give. The hybrid ran only on its structures, so a level beside a charge of +1 isn't settled here either.", "As the Fermi level rises through the gap, the defect's charge seems to go from +1 to 0, then −1. (+1/0) isn't settled, and came out 1.72 eV above the valence-band top and 7.82 eV below the conduction-band bottom. (0/−1) lies 2.96 eV above the valence-band top and 6.58 eV below the conduction-band bottom.", "Counting from the valence-band top, the study from r²SCAN's energies, in HSE06's gap of 6.9 eV, has (+1/0) at 0.70 eV; (0/−1) at 1.64 eV. That puts (+1/0) 6.16 eV and (0/−1) 5.22 eV below HSE06's conduction-band bottom. Not all of that study's levels are settled.", "At a charge of −1, it has 4 O at 1.61 Å, where B had 4 O at 1.47 Å. At a charge of 0, with one unpaired electron and 92% of the atoms' spin on two O, it has 4 O at 1.56 to 1.63 Å, where B had 4 O at 1.47 Å. At a charge of +1, with two unpaired electrons and 79% of the atoms' spin on three O, it has 4 O at 1.59 Å, where B had 4 O at 1.47 Å.", "In DD-RSH-CAM some of the charge is in a band at a charge of +3, so that state is left out.", "At a charge of +2, DD-RSH-CAM leaves a force of 6.0 eV/Å, net of any in the perfect cell, on an atom of a localised state that misses being stable by 0.11 eV, so that state might gain up to some tenths of an eV by relaxing.", "The remaining notes are on the crystal's structure and ground state.", "An estimate puts this formula's other structure higher. It rests on a stored DFT result in our DFT code's r²SCAN+rVV10, shifted by a fit to the scale of our DFT code's r²SCAN. Only the shift depends on a structure that a learned potential relaxed."]}, "run_times": {"this_property": ["Our DFT code, r²SCAN DFPT permittivity and Born charges with their ground state (6 atoms, 5×5×5 k-mesh, further k-points of its own for the field's response): 7 s on 4 vCPUs (AMD EPYC).", "Our DFT code, RPA@r²SCAN dielectric matrix at one q-point with its ground state (6 atoms, 2×2×2 k-mesh, 615 empty bands, 150 eV screening cutoff): 6 s on 4 vCPUs (Intel Xeon).", "Our DFT code, DD-RSH-CAM single point (6 atoms, 75 k-points): 5 s on 16 vCPUs (AMD EPYC).", "Our DFT code, DD-RSH-CAM's screened stand-in single point with band energies (6 atoms, 75 k-points, bands at 2 k-points): 11 s on 16 vCPUs (Intel Xeon).", "Our DFT code, r²SCAN single point (6 atoms, 5×5×5 k-mesh): 4 s on 4 vCPUs (Intel Xeon 6975P-C).", "Our DFT code, HSE06 single point with band energies (6 atoms, 75 k-points, bands at 2 k-points): 12 s on 16 vCPUs (Intel Xeon).", "Our DFT code, r²SCAN single point with band energies (6 atoms, 7×7×7 k-mesh, bands at 4 k-points): 6 s on 4 vCPUs (Intel Xeon).", "Our DFT code, r²SCAN DFPT Γ-point phonons, permittivity and Born charges with their ground state (6 atoms, 5×5×5 k-mesh, further k-points of its own for the field's response): 17 s on 4 vCPUs (AMD EPYC).", "pydefect, finite-size charge corrections, 24 runs: 2 to 3 s each on 4 vCPUs (AMD EPYC), summing to 57 s.", "Its runs, timed or not, include those on the perfect crystal, and the semilocal search for the defect's structures."]}}